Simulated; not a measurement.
{"material": "amorphous Ga₀.₉Ge₀.₁O₁.₅₅ on Si", "family": "amorphous insulators on silicon, germanium and other cubic channels", "design": {"channel": "Si", "host": "Ga", "guest": "Ge", "share": 0.1, "nitrogen": 0}, "what": "one periodic stack of amorphous Ga₀.₉Ge₀.₁O₁.₅₅ and Si(001), with two interfaces", "formula": "Ga48Ge5O98Si88", "method": "A stack is periodic, with two abrupt interfaces on Si(001), and has no native oxide, interlayer, hydrogen or fixed charge. The insulator has just enough extra anions to take the electrons of the faces' cut bonds. The insulator was melted and quenched between the faces by the learned potential PET-MAD, with every mass set to 25 u, under restraints that keep the channel whole, its back bonds free of anions, the anions apart and the film unpolarised. Then r²SCAN relaxed it for up to about eight steps at one k-point, with the channel's inner planes held, and lined up the two sides by the potentials at their atoms. The insulator's edges are medians over 6 cells of the glass alone, which PET-MAD quenched and r²SCAN relaxed. They are from PBE0 with 1/ε∞ of exact exchange, in one snapshot of PET-MAD's zero-point and 300 K vibrations. The channel's edges are HSE06's at r²SCAN's lattice, with the valence edge raised as spin–orbit coupling raises r²SCAN's. The code is our DFT code, but for the channel's lattice and spin–orbit shift and the glass's ε∞, which are VASP's.", "check_against_measurements": {"summary": "This method failed its check, against internal photoemission from one group on 12 channels and photoemission from seven groups on silicon. Between channels, a change in the insulator's conduction edge over the channel's valence edge was 0.68 eV off (root mean square), where 0.5 was allowed and predicting no change gives 0.70. A change of insulator was 0.69 eV off for electrons, against 0.64, and 0.87 for holes, against 0.92. Without silica, both were about twice as far off as predicting no change. Against internal photoemission, the conduction edges of insulators other than silica lay 0.5 eV too low on silicon, on average, and 0.5 eV too high on germanium. Barriers for holes were 0.7 eV too high on average, and Al₂O₃'s and HfO₂'s on silicon 0.9 to 2.3 eV too high. Nine of the alloy channels weren't compared, SiGe among them. The channel's gap, which the barrier for electrons subtracts, is unchecked, as are the density, the permittivity and the bonds.", "properties": {}}, "caveats": ["The potential feels no long-range field, and it sets where the ions near the interface end up, and so the interface's dipole. Melting eight pairs again in r²SCAN moved their mean barriers by up to 0.7 eV, and the standard errors leave that out.", "A stack has a gap if r²SCAN gives it over 0.3 eV at its one k-point. The others are averaged in, and the mean is unsound if they are the majority.", "By our own rule, a cell is partly crystallised if its cations' strongest Bragg peak is over half a perfect crystal's. Glassy ones have 0.15 to 0.4 of it, and some lie between.", "The hybrid's gaps of these glasses can miss those of real films by about 2 eV either way. Silica's is 9.9 eV against a measured 8.9 (Afanas'ev and Stesmans, 2000)."], "this_stack": {"electron_barrier_ev": null, "hole_barrier_ev": null, "r2scan_gap_at_one_k_point_ev": 0.095}, "mean_of_all_stacks": {"electron_barrier_ev": null, "hole_barrier_ev": null, "percent_with_a_gap": 0.0}, "partly_crystallised": false, "strongest_bragg_peak_of_the_cations": 0.249, "mean_atom_of_the_channel_faces": {"bonds_to_insulator_anions": 2.0, "bonds_to_insulator_cations": 0.0, "bonds_along_the_face": 0.0, "share_with_under_four_bonds": 0.0}, "largest_force_left_ev_angstrom": 0.091, "quench_ps": 15.0, "structure_from_learned_potential": {"lattice_angstrom": [[10.88, 0.0, 0.0], [0.0, 10.88, 0.0], [0.0, 0.0, 32.895]], "sites_fractional": [["Si", 0.0176, 0.0261, 0.4117], ["Si", 0.2291, 0.2313, 0.4154], ["Si", 0.031, 0.5233, 0.4069], ["Si", 0.2268, 0.7388, 0.4137], ["Si", 0.5225, 0.0184, 0.4193], ["Si", 0.7379, 0.2177, 0.4114], ["Si", 0.5115, 0.5223, 0.4232], ["Si", 0.7348, 0.7177, 0.4163], ["Si", 0.134, 0.3728, 0.3698], ["Si", 0.3752, 0.1202, 0.3759], ["Si", 0.1215, 0.8769, 0.3721], ["Si", 0.3763, 0.6262, 0.376], ["Si", 0.6207, 0.3744, 0.3789], ["Si", 0.8753, 0.1213, 0.3676], ["Si", 0.6288, 0.873, 0.3771], ["Si", 0.8728, 0.6211, 0.3706], ["Si", 0.001, 0.253, 0.3297], ["Si", 0.2518, 0.0, 0.3317], ["Si", 0.9961, 0.7518, 0.3306], ["Si", 0.2574, 0.5025, 0.3309], ["Si", 0.4974, 0.2513, 0.3338], ["Si", 0.7476, 0.9926, 0.3307], ["Si", 0.5016, 0.7513, 0.3334], ["Si", 0.7448, 0.4935, 0.3321], ["Si", 0.125, 0.125, 0.2894], ["Si", 0.375, 0.375, 0.2894], ["Si", 0.125, 0.625, 0.2894], ["Si", 0.375, 0.875, 0.2894], ["Si", 0.625, 0.125, 0.2894], ["Si", 0.875, 0.375, 0.2894], ["Si", 0.625, 0.625, 0.2894], ["Si", 0.875, 0.875, 0.2894], ["Si", 0.0, 0.0, 0.2481], ["Si", 0.25, 0.25, 0.2481], ["Si", 0.0, 0.5, 0.2481], ["Si", 0.25, 0.75, 0.2481], ["Si", 0.5, 0.0, 0.2481], ["Si", 0.75, 0.25, 0.2481], ["Si", 0.5, 0.5, 0.2481], ["Si", 0.75, 0.75, 0.2481], ["Si", 0.125, 0.375, 0.2067], ["Si", 0.375, 0.125, 0.2067], ["Si", 0.125, 0.875, 0.2067], ["Si", 0.375, 0.625, 0.2067], ["Si", 0.625, 0.375, 0.2067], ["Si", 0.875, 0.125, 0.2067], ["Si", 0.625, 0.875, 0.2067], ["Si", 0.875, 0.625, 0.2067], ["Si", 0.0, 0.25, 0.1654], ["Si", 0.25, 0.0, 0.1654], ["Si", 0.0, 0.75, 0.1654], ["Si", 0.25, 0.5, 0.1654], ["Si", 0.5, 0.25, 0.1654], ["Si", 0.75, 0.0, 0.1654], ["Si", 0.5, 0.75, 0.1654], ["Si", 0.75, 0.5, 0.1654], ["Si", 0.125, 0.125, 0.124], ["Si", 0.375, 0.375, 0.124], ["Si", 0.125, 0.625, 0.124], ["Si", 0.375, 0.875, 0.124], ["Si", 0.625, 0.125, 0.124], ["Si", 0.875, 0.375, 0.124], ["Si", 0.625, 0.625, 0.124], ["Si", 0.875, 0.875, 0.124], ["Si", 0.9971, 0.0047, 0.0821], ["Si", 0.248, 0.2523, 0.0809], ["Si", 0.9969, 0.5036, 0.083], ["Si", 0.2522, 0.7494, 0.0841], ["Si", 0.4989, 0.0041, 0.0822], ["Si", 0.7453, 0.257, 0.0825], ["Si", 0.4991, 0.5022, 0.081], ["Si", 0.7483, 0.7542, 0.0813], ["Si", 0.1213, 0.3821, 0.0408], ["Si", 0.3774, 0.1312, 0.0393], ["Si", 0.1288, 0.8765, 0.0446], ["Si", 0.3776, 0.633, 0.0401], ["Si", 0.6239, 0.3813, 0.038], ["Si", 0.8749, 0.1386, 0.0414], ["Si", 0.6289, 0.8862, 0.0397], ["Si", 0.878, 0.633, 0.0405], ["Si", 0.9728, 0.2865, 0.9982], ["Si", 0.2677, 0.9806, 0.0028], ["Si", 0.0283, 0.7384, 0.001], ["Si", 0.2277, 0.5277, 0.0015], ["Si", 0.5206, 0.2347, 0.9955], ["Si", 0.7353, 0.036, 0.9993], ["Si", 0.4814, 0.7846, 0.9996], ["Si", 0.7698, 0.4955, 0.9987], ["O", 0.2812, 0.9758, 0.5296], ["O", 0.1887, 0.0248, 0.9636], ["O", 0.6261, 0.1309, 0.9859], ["O", 0.3031, 0.1124, 0.8785], ["O", 0.4672, 0.2377, 0.8494], ["Ga", 0.4031, 0.6349, 0.7475], ["Ga", 0.0248, 0.0559, 0.7316], ["O", 0.8405, 0.5044, 0.6435], ["O", 0.6645, 0.6918, 0.6289], ["Ga", 0.5276, 0.7208, 0.6582], ["O", 0.2885, 0.2954, 0.4546], ["O", 0.8088, 0.9992, 0.958], ["O", 0.2357, 0.7966, 0.6041], ["Ga", 0.9586, 0.9556, 0.9431], ["O", 0.0224, 0.2297, 0.9556], ["O", 0.8703, 0.0871, 0.5992], ["Ga", 0.8659, 0.3644, 0.8457], ["O", 0.8336, 0.4161, 0.7328], ["Ga", 0.0846, 0.3045, 0.7776], ["O", 0.0015, 0.3159, 0.5945], ["O", 0.801, 0.2811, 0.6575], ["O", 0.2796, 0.4653, 0.9616], ["O", 0.9123, 0.0482, 0.6859], ["Ge", 0.6783, 0.7343, 0.7524], ["O", 0.3357, 0.9322, 0.8211], ["Ge", 0.2608, 0.8107, 0.8475], ["O", 0.5326, 0.9463, 0.8784], ["Ga", 0.9465, 0.9701, 0.6328], ["Ga", 0.9976, 0.6659, 0.5563], ["Ga", 0.5459, 0.1379, 0.7538], ["Ga", 0.3314, 0.3794, 0.7562], ["O", 0.4738, 0.9692, 0.4623], ["Ga", 0.3139, 0.9161, 0.6346], ["O", 0.7685, 0.1553, 0.5152], ["O", 0.5697, 0.4932, 0.8301], ["Ga", 0.4296, 0.9063, 0.7745], ["Ga", 0.5661, 0.3275, 0.8165], ["O", 0.3619, 0.528, 0.7907], ["O", 0.8274, 0.5073, 0.8687], ["O", 0.4729, 0.8797, 0.6511], ["O", 0.7072, 0.1688, 0.7345], ["O", 0.5058, 0.5297, 0.9096], ["O", 0.1894, 0.2169, 0.5674], ["O", 0.0599, 0.8055, 0.5297], ["O", 0.4889, 0.2969, 0.7661], ["Ga", 0.5631, 0.2913, 0.5668], ["O", 0.3253, 0.4227, 0.8764], ["O", 0.2627, 0.8106, 0.4541], ["O", 0.1958, 0.4337, 0.521], ["Ga", 0.4227, 0.4822, 0.6064], ["O", 0.6549, 0.7024, 0.8787], ["O", 0.9059, 0.821, 0.6582], ["O", 0.6678, 0.6607, 0.5316], ["Ga", 0.9443, 0.9112, 0.5061], ["O", 0.8685, 0.7195, 0.5866], ["O", 0.709, 0.4509, 0.4857], ["O", 0.8335, 0.2492, 0.4473], ["Ge", 0.6116, 0.6331, 0.9274], ["O", 0.7245, 0.5665, 0.9573], ["Ga", 0.885, 0.8244, 0.7142], ["Ge", 0.2986, 0.093, 0.7071], ["O", 0.9619, 0.1827, 0.7648], ["O", 0.3732, 0.8828, 0.9877], ["Ga", 0.029, 0.1487, 0.5736], ["Ga", 0.5482, 0.0163, 0.618], ["O", 0.3687, 0.2348, 0.6958], ["O", 0.3354, 0.5141, 0.7154], ["Ga", 0.5405, 0.8067, 0.8516], ["O", 0.1254, 0.6309, 0.9884], ["Ga", 0.7487, 0.4268, 0.6845], ["Ga", 0.7818, 0.3286, 0.5132], ["O", 0.7956, 0.9006, 0.5307], ["O", 0.1275, 0.6286, 0.4235], ["Ga", 0.1524, 0.3931, 0.5778], ["Ga", 0.2182, 0.6261, 0.6242], ["Ga", 0.3496, 0.376, 0.4998], ["O", 0.3921, 0.7081, 0.8538], ["O", 0.3107, 0.7805, 0.7517], ["O", 0.7277, 0.3592, 0.5679], ["O", 0.9828, 0.4531, 0.4463], ["O", 0.0248, 0.8832, 0.7414], ["Ga", 0.3973, 0.4132, 0.9282], ["Ga", 0.7454, 0.0487, 0.5593], ["Ga", 0.1617, 0.5295, 0.7102], ["Ga", 0.7167, 0.7808, 0.568], ["O", 0.4052, 0.6273, 0.6341], ["O", 0.542, 0.747, 0.9559], ["Ga", 0.5077, 0.6081, 0.5181], ["Ga", 0.1689, 0.8927, 0.5626], ["O", 0.2266, 0.9921, 0.6741], ["Ga", 0.1381, 0.7663, 0.7643], ["Ga", 0.0417, 0.4395, 0.4966], ["O", 0.2205, 0.8507, 0.896], ["Ga", 0.3702, 0.8713, 0.4915], ["O", 0.2411, 0.2939, 0.7999], ["O", 0.9878, 0.804, 0.9588], ["O", 0.06, 0.6174, 0.7502], ["O", 0.8662, 0.2396, 0.8823], ["O", 0.4526, 0.5006, 0.4709], ["Ga", 0.8153, 0.2721, 0.7633], ["Ge", 0.0076, 0.2095, 0.9028], ["Ga", 0.3278, 0.1259, 0.556], ["O", 0.4651, 0.4767, 0.5512], ["Ga", 0.4547, 0.0654, 0.8501], ["O", 0.1157, 0.1336, 0.4282], ["Ga", 0.8288, 0.6732, 0.64], ["O", 0.7417, 0.8778, 0.7395], ["O", 0.6295, 0.1226, 0.4269], ["O", 0.5534, 0.7801, 0.792], ["O", 0.0329, 0.0422, 0.9023], ["Ga", 0.8463, 0.3597, 0.6093], ["O", 0.7338, 0.3022, 0.811], ["O", 0.8169, 0.6626, 0.7172], ["O", 0.1792, 0.1119, 0.7419], ["O", 0.6017, 0.1298, 0.5764], ["O", 0.1562, 0.3746, 0.7323], ["O", 0.8692, 0.3893, 0.9857], ["O", 0.4309, 0.0215, 0.7304], ["O", 0.5875, 0.4087, 0.6912], ["O", 0.138, 0.7583, 0.8194], ["Ga", 0.2109, 0.0106, 0.909], ["Ga", 0.7601, 0.135, 0.681], ["Ga", 0.9191, 0.1536, 0.4848], ["O", 0.6167, 0.6293, 0.4303], ["O", 0.9562, 0.3038, 0.5139], ["O", 0.6711, 0.9207, 0.5948], ["O", 0.4239, 0.7482, 0.5231], ["O", 0.1301, 0.6357, 0.6706], ["O", 0.7653, 0.6381, 0.7899], ["Ga", 0.9007, 0.5524, 0.7601], ["O", 0.3819, 0.0464, 0.6034], ["O", 0.4254, 0.2494, 0.5314], ["Ga", 0.4091, 0.538, 0.8456], ["O", 0.9594, 0.4085, 0.7987], ["O", 0.4697, 0.2841, 0.9528], ["Ga", 0.7114, 0.5814, 0.8411], ["O", 0.9364, 0.5641, 0.5176], ["O", 0.1045, 0.5743, 0.5836], ["Ga", 0.2772, 0.2698, 0.855], ["O", 0.5981, 0.118, 0.6628], ["O", 0.011, 0.0641, 0.5233], ["O", 0.2608, 0.4484, 0.6166], ["O", 0.4966, 0.3343, 0.6167], ["Ga", 0.783, 0.5977, 0.4936], ["O", 0.1116, 0.2795, 0.8715], ["O", 0.8105, 0.7295, 0.459], ["O", 0.535, 0.0381, 0.7982], ["O", 0.941, 0.9889, 0.4541], ["O", 0.5494, 0.6876, 0.7188], ["Ga", 0.5139, 0.2752, 0.6689], ["O", 0.0859, 0.9947, 0.6003]]}, "structure_after_r2scan": {"lattice_angstrom": [[10.88, 0.0, 0.0], [0.0, 10.88, 0.0], [0.0, 0.0, 32.895]], "sites_fractional": [["Si", 0.0198, 0.0226, 0.4093], ["Si", 0.2292, 0.2282, 0.4158], ["Si", 0.0291, 0.5196, 0.4059], ["Si", 0.2258, 0.7326, 0.4132], ["Si", 0.5212, 0.0176, 0.4178], ["Si", 0.7367, 0.2146, 0.4108], ["Si", 0.5149, 0.5213, 0.4204], ["Si", 0.7394, 0.7163, 0.416], ["Si", 0.1346, 0.3702, 0.3702], ["Si", 0.3746, 0.1194, 0.3755], ["Si", 0.1244, 0.8733, 0.3715], ["Si", 0.3775, 0.6255, 0.3754], ["Si", 0.6226, 0.3729, 0.3784], ["Si", 0.8757, 0.1209, 0.3672], ["Si", 0.6304, 0.872, 0.3776], ["Si", 0.8735, 0.62, 0.3698], ["Si", 0.0015, 0.2526, 0.3295], ["Si", 0.2517, 0.9998, 0.3313], ["Si", 0.9965, 0.7513, 0.3301], ["Si", 0.2567, 0.5011, 0.3309], ["Si", 0.4974, 0.2506, 0.3334], ["Si", 0.7475, 0.9919, 0.3305], ["Si", 0.5025, 0.7512, 0.3331], ["Si", 0.7444, 0.4932, 0.3316], ["Si", 0.125, 0.125, 0.2894], ["Si", 0.375, 0.375, 0.2894], ["Si", 0.125, 0.625, 0.2894], ["Si", 0.375, 0.875, 0.2894], ["Si", 0.625, 0.125, 0.2894], ["Si", 0.875, 0.375, 0.2894], ["Si", 0.625, 0.625, 0.2894], ["Si", 0.875, 0.875, 0.2894], ["Si", 0.0, 0.0, 0.2481], ["Si", 0.25, 0.25, 0.2481], ["Si", 0.0, 0.5, 0.2481], ["Si", 0.25, 0.75, 0.2481], ["Si", 0.5, 0.0, 0.2481], ["Si", 0.75, 0.25, 0.2481], ["Si", 0.5, 0.5, 0.2481], ["Si", 0.75, 0.75, 0.2481], ["Si", 0.125, 0.375, 0.2067], ["Si", 0.375, 0.125, 0.2067], ["Si", 0.125, 0.875, 0.2067], ["Si", 0.375, 0.625, 0.2067], ["Si", 0.625, 0.375, 0.2067], ["Si", 0.875, 0.125, 0.2067], ["Si", 0.625, 0.875, 0.2067], ["Si", 0.875, 0.625, 0.2067], ["Si", 0.0, 0.25, 0.1654], ["Si", 0.25, 0.0, 0.1654], ["Si", 0.0, 0.75, 0.1654], ["Si", 0.25, 0.5, 0.1654], ["Si", 0.5, 0.25, 0.1654], ["Si", 0.75, 0.0, 0.1654], ["Si", 0.5, 0.75, 0.1654], ["Si", 0.75, 0.5, 0.1654], ["Si", 0.125, 0.125, 0.124], ["Si", 0.375, 0.375, 0.124], ["Si", 0.125, 0.625, 0.124], ["Si", 0.375, 0.875, 0.124], ["Si", 0.625, 0.125, 0.124], ["Si", 0.875, 0.375, 0.124], ["Si", 0.625, 0.625, 0.124], ["Si", 0.875, 0.875, 0.124], ["Si", 0.9974, 0.0041, 0.0828], ["Si", 0.2483, 0.2504, 0.0809], ["Si", 0.9963, 0.5018, 0.0829], ["Si", 0.2539, 0.7468, 0.0844], ["Si", 0.4986, 0.0028, 0.0816], ["Si", 0.7462, 0.2564, 0.083], ["Si", 0.4997, 0.5013, 0.0812], ["Si", 0.7474, 0.7533, 0.0811], ["Si", 0.1204, 0.3785, 0.0409], ["Si", 0.3733, 0.1266, 0.038], ["Si", 0.1242, 0.8703, 0.0461], ["Si", 0.3778, 0.6297, 0.0396], ["Si", 0.622, 0.3769, 0.0382], ["Si", 0.8759, 0.1377, 0.0424], ["Si", 0.6287, 0.8849, 0.0387], ["Si", 0.8737, 0.6282, 0.0403], ["Si", 0.9716, 0.2831, 0.9985], ["Si", 0.2604, 0.9711, 0.0037], ["Si", 0.0255, 0.7314, 0.0023], ["Si", 0.2261, 0.5236, 0.0023], ["Si", 0.5215, 0.2284, 0.9963], ["Si", 0.7395, 0.0359, 0.9999], ["Si", 0.4785, 0.7835, 0.9996], ["Si", 0.7674, 0.4882, 0.9988], ["O", 0.2755, 0.9617, 0.528], ["O", 0.1702, 0.0027, 0.9638], ["O", 0.6293, 0.1283, 0.9849], ["O", 0.3026, 0.0985, 0.8792], ["O", 0.4631, 0.2208, 0.8465], ["Ga", 0.4016, 0.6193, 0.7503], ["Ga", 0.021, 0.0366, 0.7289], ["O", 0.8388, 0.4837, 0.6405], ["O", 0.6569, 0.659, 0.6327], ["Ga", 0.5184, 0.6944, 0.6583], ["O", 0.2866, 0.29, 0.4561], ["O", 0.8246, 0.0039, 0.9607], ["O", 0.2298, 0.774, 0.5996], ["Ga", 0.9798, 0.9579, 0.9505], ["O", 0.0214, 0.2224, 0.9557], ["O", 0.8661, 0.0623, 0.5976], ["Ga", 0.8641, 0.3466, 0.844], ["O", 0.8284, 0.3974, 0.7302], ["Ga", 0.0811, 0.2839, 0.7757], ["O", 0.9955, 0.2916, 0.5928], ["O", 0.7963, 0.2608, 0.6545], ["O", 0.2705, 0.4591, 0.9613], ["O", 0.908, 0.0273, 0.6835], ["Ge", 0.6751, 0.714, 0.7516], ["O", 0.332, 0.9195, 0.8198], ["Ge", 0.258, 0.7973, 0.8465], ["O", 0.5321, 0.9318, 0.8761], ["Ga", 0.9429, 0.9463, 0.6309], ["Ga", 0.9906, 0.6452, 0.5546], ["Ga", 0.5407, 0.1225, 0.7517], ["Ga", 0.3266, 0.3676, 0.7588], ["O", 0.4691, 0.971, 0.461], ["Ga", 0.3077, 0.8921, 0.6307], ["O", 0.7702, 0.1348, 0.5143], ["O", 0.5694, 0.4733, 0.8324], ["Ga", 0.4265, 0.8918, 0.7733], ["Ga", 0.5638, 0.3117, 0.8149], ["O", 0.364, 0.5111, 0.7933], ["O", 0.8334, 0.4926, 0.8659], ["O", 0.4658, 0.8537, 0.6488], ["O", 0.7021, 0.1502, 0.7317], ["O", 0.4923, 0.5265, 0.9099], ["O", 0.1852, 0.1959, 0.5662], ["O", 0.0504, 0.7847, 0.5275], ["O", 0.483, 0.2812, 0.7642], ["Ga", 0.5669, 0.2586, 0.5644], ["O", 0.3239, 0.4042, 0.8772], ["O", 0.2583, 0.7994, 0.4552], ["O", 0.1873, 0.4178, 0.5207], ["Ga", 0.4157, 0.4627, 0.6008], ["O", 0.6501, 0.6862, 0.8782], ["O", 0.9005, 0.7983, 0.6563], ["O", 0.6637, 0.6373, 0.5282], ["Ga", 0.9374, 0.8862, 0.5001], ["O", 0.8586, 0.7016, 0.5836], ["O", 0.7044, 0.4326, 0.4828], ["O", 0.8294, 0.2384, 0.4488], ["Ge", 0.6037, 0.6252, 0.9283], ["O", 0.7167, 0.5523, 0.9561], ["Ga", 0.881, 0.8038, 0.7124], ["Ge", 0.2953, 0.0717, 0.7025], ["O", 0.9582, 0.1638, 0.7617], ["O", 0.3684, 0.8792, 0.9862], ["Ga", 0.0257, 0.1259, 0.5715], ["Ga", 0.5446, 0.986, 0.6157], ["O", 0.3635, 0.2095, 0.6875], ["O", 0.3326, 0.4999, 0.7179], ["Ga", 0.5392, 0.791, 0.8503], ["O", 0.1256, 0.6279, 0.9891], ["Ga", 0.7448, 0.4075, 0.6814], ["Ga", 0.7813, 0.3078, 0.5076], ["O", 0.7897, 0.8835, 0.5264], ["O", 0.1252, 0.6239, 0.4235], ["Ga", 0.1437, 0.3715, 0.5758], ["Ga", 0.2129, 0.6043, 0.6218], ["Ga", 0.349, 0.3713, 0.5011], ["O", 0.3897, 0.6948, 0.8523], ["O", 0.308, 0.7643, 0.7517], ["O", 0.7242, 0.3344, 0.5642], ["O", 0.9739, 0.4505, 0.4451], ["O", 0.0205, 0.8648, 0.7396], ["Ga", 0.3904, 0.4038, 0.9301], ["Ga", 0.7449, 0.0262, 0.5571], ["Ga", 0.1608, 0.5132, 0.7099], ["Ga", 0.7129, 0.7644, 0.5605], ["O", 0.3986, 0.6041, 0.6313], ["O", 0.5394, 0.7437, 0.9555], ["Ga", 0.5007, 0.6021, 0.5128], ["Ga", 0.1608, 0.8749, 0.5587], ["O", 0.224, 0.9632, 0.672], ["Ga", 0.134, 0.7497, 0.7633], ["Ga", 0.0377, 0.4225, 0.494], ["O", 0.2193, 0.8386, 0.8949], ["Ga", 0.3703, 0.8672, 0.489], ["O", 0.2354, 0.2755, 0.7998], ["O", 0.9818, 0.7977, 0.9607], ["O", 0.0564, 0.6001, 0.7495], ["O", 0.8629, 0.2247, 0.8809], ["O", 0.4516, 0.4982, 0.4671], ["Ga", 0.8107, 0.2532, 0.7607], ["Ge", 0.0031, 0.1976, 0.9031], ["Ga", 0.3249, 0.1088, 0.5545], ["O", 0.4374, 0.4747, 0.5446], ["Ga", 0.4516, 0.0502, 0.8487], ["O", 0.1144, 0.1297, 0.4285], ["Ga", 0.8212, 0.6531, 0.6363], ["O", 0.7379, 0.857, 0.7377], ["O", 0.6267, 0.1226, 0.4267], ["O", 0.5502, 0.7643, 0.7907], ["O", 0.0316, 0.0329, 0.902], ["Ga", 0.8409, 0.3396, 0.6062], ["O", 0.7308, 0.2835, 0.8088], ["O", 0.8153, 0.6426, 0.7175], ["O", 0.1748, 0.0968, 0.7368], ["O", 0.5973, 0.098, 0.5735], ["O", 0.1554, 0.3584, 0.7319], ["O", 0.8694, 0.3857, 0.9844], ["O", 0.4256, 0.0063, 0.7288], ["O", 0.5843, 0.3818, 0.6883], ["O", 0.1355, 0.7451, 0.8182], ["Ga", 0.2046, 0.9978, 0.908], ["Ga", 0.7557, 0.1148, 0.6781], ["Ga", 0.9212, 0.1337, 0.4834], ["O", 0.6226, 0.6258, 0.4311], ["O", 0.9574, 0.2841, 0.5119], ["O", 0.6696, 0.8914, 0.5933], ["O", 0.438, 0.7512, 0.5206], ["O", 0.1329, 0.6171, 0.6696], ["O", 0.7575, 0.6163, 0.7892], ["Ga", 0.896, 0.5325, 0.7587], ["O", 0.3788, 0.0244, 0.6015], ["O", 0.4237, 0.2348, 0.5314], ["Ga", 0.4108, 0.5229, 0.8492], ["O", 0.9549, 0.3879, 0.7959], ["O", 0.4685, 0.2774, 0.9533], ["Ga", 0.7103, 0.565, 0.8417], ["O", 0.928, 0.5411, 0.5172], ["O", 0.0906, 0.5529, 0.5845], ["Ga", 0.2725, 0.2545, 0.8554], ["O", 0.5962, 0.0951, 0.6586], ["O", 0.0062, 0.0376, 0.5223], ["O", 0.2559, 0.4264, 0.6133], ["O", 0.4986, 0.3196, 0.6117], ["Ga", 0.7807, 0.5779, 0.4896], ["O", 0.107, 0.2662, 0.871], ["O", 0.8177, 0.7208, 0.4596], ["O", 0.5321, 0.0223, 0.796], ["O", 0.9403, 0.9782, 0.4511], ["O", 0.5449, 0.6656, 0.7193], ["Ga", 0.5102, 0.2532, 0.6637], ["O", 0.0831, 0.973, 0.599]]}, "definitions": "The barrier for holes is the channel's valence edge less the insulator's, and that for electrons is the insulator's conduction edge less the channel's. By our own rule, the glass's valence edge passes over one filled level for every 20 anions, which in oxides usually puts it 0.2 to 0.7 eV under the highest, and with nitrogen can put it further. Its conduction edge passes over up to as many empty levels that are spread over fewer than ten atoms.", "notes_on_the_results": {"why_null": "Most of this design's stacks have no gap, so charge can cross their interfaces and pin the line-up. The mean barriers are left null, as are those of each stack with no gap."}, "run_times": ["r²SCAN and HSE06 on the channel's crystal in our DFT code (8 atoms): 26 s on 16 vCPUs (Intel Xeon).", "melt, quench and vibrations of the glass with PET-MAD, 6 runs (125 atoms): 2,273 to 2,785 s each on 4 vCPUs (AMD EPYC).", "r²SCAN relaxation of the glass in our DFT code, 6 runs (125 atoms): 166 to 715 s each on 16 vCPUs (AMD EPYC, Intel Xeon).", "levels of the glass in our DFT code, once with HSE06 and twice with dielectric-dependent PBE0, 6 runs (125 atoms): 466 to 1,133 s each on 16 vCPUs (AMD EPYC, Intel Xeon).", "melt and quench of the insulator on the channel with PET-MAD, 10 runs (239 atoms): 616 to 1,531 s each on 16 vCPUs (AMD EPYC, Intel Xeon).", "r²SCAN relaxation of the stack in our DFT code, 10 runs (239 atoms): 139 to 289 s each on 16 vCPUs (AMD EPYC, Intel Xeon)."]}